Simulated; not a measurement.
{"material": "Pb(111) on Pd₂Si(11−21) (Fe₂P structure)", "family": "metal films on silicides and a germanide", "design": {"metal": "Pb(111)", "substrate": "Pd2Si(11-21)"}, "interface": "Pb(111) on Pd₂Si(11−21) (Fe₂P structure)", "metal_structure": "fcc", "model": "A clean film on a clean face, at 0 K. It is strained to a common cell with at least six of its atoms to a layer, and never to a smaller one or a multiple of that, even where the two lattices match, so it usually meets the face at many different sites. The work of adhesion is the work to part them, or twice the metal's surface energy if that is less. The contact angle follows from it by the Young–Dupré equation.", "method": "r²SCAN+rVV10 with PAW at 450 eV, in the DFT code. The learned potential PET-MAD searched for the face's reconstruction and the film's placing, and DFT relaxed the lowest that it found, with the ceramic's lower half held and the film's outer layers rigid. There is no dipole correction. Each material's crystal and surface energy, and an insulator's band edges, were calculated once beforehand, and aren't among this design's timed runs.", "check_against_measurements": {"summary": "No measurement of wetting was found for these crystals, so the values are unchecked. On insulating oxides and halides, the same method's changes were 0.73 J/m² off, against 0.84 for predicting none.", "properties": {}}, "caution": "Some of these results are doubtful; see the notes after them.", "work_of_adhesion_J_per_m2": 0.93, "work_to_part_J_per_m2": 1.49, "work_to_part_before_sides_relax_J_per_m2": 1.75, "work_to_part_by_PET_MAD_J_per_m2": 1.23, "given_back_as_sides_relax_J_per_m2": {"film": 0.15, "ceramic": 0.11}, "contact_angle_degrees": 0, "metal_surface_energy_J_per_m2": 0.47, "ceramic_surface_energy_mean_of_both_faces_J_per_m2": 1.76, "first_layer_above_highest_ceramic_atom_angstrom": 2.13, "first_layer_to_nearest_ceramic_atom": {"Pb–Si": {"least_angstrom": 2.89, "mean_angstrom": 3.17, "film_atoms": 10, "film_atoms_near_the_least": 6, "near_means_within_angstrom": 0.35}, "Pb–Pd": {"least_angstrom": 2.78, "mean_angstrom": 2.92, "film_atoms": 10, "film_atoms_near_the_least": 10, "near_means_within_angstrom": 0.35}}, "in_the_top_angstrom_of_a_cell_of_the_bare_face": "3 Si and 6 Pd", "area_angstrom2": 106.2, "film_principal_strains": [0.0509, -0.0488], "angle_as_laid_between_film_shortest_in_plane_bond_and_face_shortest_repeat_degrees": 0.0, "k_mesh": [4, 2, 1], "crystals": ["Pd₂Si is indexed in P-62m, with a = 6.460 Å, c = 3.479 Å, as DFT relaxed it. It started from the Crystallography Open Database's entry 9017376, which PET-MAD relaxed first."], "structure_relaxed_by_PET_MAD": {"cell_angstrom": [[-1.195, 7.239, 0.0], [-14.675, 0.0, 0.0], [0.0, 0.0, 30.227]], "elements": ["Si", "Si", "Pd", "Pd", "Pd", "Pd", "Pd", "Pd", "Pd", "Pd", "Pd", "Pd", "Pd", "Pd", "Si", "Si", "Si", "Si", "Si", "Si", "Pd", "Pd", "Pd", "Pd", "Pd", "Pd", "Pd", "Pd", "Pd", "Pd", "Pd", "Pd", "Si", "Si", "Si", "Si", "Si", "Si", "Pd", "Pd", "Pd", "Pd", "Pd", "Pd", "Pd", "Pd", "Pd", "Pd", "Pd", "Pd", "Si", "Si", "Si", "Si", "Si", "Si", "Pd", "Pd", "Pd", "Pd", "Pd", "Pd", "Pd", "Pd", "Pd", "Pd", "Pd", "Pd", "Si", "Si", "Si", "Si", "Pb", "Pb", "Pb", "Pb", "Pb", "Pb", "Pb", "Pb", "Pb", "Pb", "Pb", "Pb", "Pb", "Pb", "Pb", "Pb", "Pb", "Pb", "Pb", "Pb", "Pb", "Pb", "Pb", "Pb", "Pb", "Pb", "Pb", "Pb", "Pb", "Pb", "Pb", "Pb", "Pb", "Pb", "Pb", "Pb", "Pb", "Pb", "Pb", "Pb"], "positions_angstrom": [[-2.716, 5.429, 5.525], [-10.053, 5.429, 5.525], [-1.208, 7.215, 5.5], [-8.545, 7.215, 5.5], [-5.595, 2.074, 5.972], [-12.932, 2.074, 5.972], [-5.034, 4.941, 5.963], [-12.371, 4.941, 5.963], [-2.824, 3.063, 5.966], [-10.161, 3.063, 5.966], [-2.591, 0.247, 6.527], [-9.928, 0.247, 6.527], [-7.85, 4.726, 6.533], [-15.187, 4.726, 6.533], [-0.731, 2.037, 6.469], [-8.068, 2.037, 6.469], [-6.381, 6.849, 6.421], [-13.719, 6.849, 6.421], [-4.485, 3.353, 7.716], [-11.822, 3.353, 7.716], [-2.925, 5.198, 7.933], [-10.262, 5.198, 7.933], [-7.305, 0.107, 8.315], [-14.642, 0.107, 8.315], [-6.812, 2.895, 8.343], [-14.149, 2.895, 8.343], [-4.584, 0.98, 8.31], [-11.921, 0.98, 8.31], [-2.254, 2.586, 8.727], [-9.591, 2.586, 8.727], [-5.613, 5.437, 8.727], [-12.95, 5.437, 8.727], [-3.669, 7.206, 8.978], [-11.006, 7.206, 8.978], [-0.825, 4.793, 8.978], [-8.162, 4.793, 8.978], [-6.2, 1.369, 10.158], [-13.542, 1.368, 10.129], [-4.602, 3.231, 10.203], [-11.954, 3.232, 10.278], [-2.803, 5.312, 10.788], [-10.156, 5.345, 10.764], [-1.178, 0.877, 10.816], [-8.505, 0.896, 10.844], [-7.472, 6.241, 10.756], [-14.795, 6.24, 10.727], [-7.337, 3.432, 11.082], [-14.73, 3.428, 11.067], [-3.935, 0.547, 10.985], [-11.264, 0.531, 10.952], [-5.284, 5.322, 11.313], [-12.631, 5.29, 11.368], [-2.507, 2.856, 11.363], [-9.812, 2.89, 11.33], [-1.638, 6.582, 12.645], [-8.952, 6.626, 12.734], [-6.087, 1.225, 12.688], [-13.416, 1.24, 12.629], [-4.612, 3.593, 13.001], [-11.935, 3.579, 13.188], [-4.004, 6.366, 13.26], [-11.316, 6.362, 13.188], [-1.871, 4.25, 13.311], [-9.178, 4.276, 13.228], [-6.74, 5.693, 13.451], [-14.105, 5.718, 13.402], [-1.332, 1.489, 13.599], [-8.72, 1.525, 13.663], [-6.989, 3.307, 13.531], [-14.344, 3.315, 13.492], [-3.714, 1.374, 13.267], [-11.082, 1.298, 13.24], [-11.547, 10.5, 15.71], [-11.001, 7.085, 15.966], [-13.407, 4.767, 15.996], [-14.344, 8.455, 15.62], [-16.74, 6.231, 15.674], [-19.428, 4.264, 15.69], [-17.485, 10.057, 16.099], [-19.954, 7.547, 15.914], [-7.994, 5.519, 16.04], [-8.271, 9.05, 16.121], [-9.469, 10.787, 18.867], [-8.908, 7.276, 19.033], [-11.432, 5.036, 18.992], [-12.105, 8.712, 18.847], [-14.607, 6.521, 18.901], [-17.236, 4.485, 18.983], [-15.26, 10.116, 18.899], [-17.817, 7.922, 18.876], [-20.45, 5.789, 18.924], [-20.905, 9.459, 19.004], [-6.16, 3.817, 21.867], [-6.757, 7.437, 21.867], [-9.334, 5.265, 21.867], [-9.931, 8.884, 21.867], [-12.507, 6.713, 21.867], [-15.084, 4.541, 21.867], [-13.105, 10.332, 21.867], [-15.681, 8.161, 21.867], [-18.258, 5.989, 21.867], [-18.855, 9.608, 21.867], [-11.188, 10.574, 24.727], [-10.591, 6.954, 24.727], [-13.167, 4.782, 24.727], [-13.764, 8.402, 24.727], [-16.341, 6.23, 24.727], [-18.918, 4.058, 24.727], [-16.938, 9.85, 24.727], [-19.515, 7.678, 24.727], [-7.417, 5.506, 24.727], [-8.014, 9.126, 24.727]]}, "structure_relaxed_by_DFT": {"cell_angstrom": [[-1.195, 7.239, 0.0], [-14.675, 0.0, 0.0], [0.0, 0.0, 30.227]], "elements": ["Si", "Si", "Pd", "Pd", "Pd", "Pd", "Pd", "Pd", "Pd", "Pd", "Pd", "Pd", "Pd", "Pd", "Si", "Si", "Si", "Si", "Si", "Si", "Pd", "Pd", "Pd", "Pd", "Pd", "Pd", "Pd", "Pd", "Pd", "Pd", "Pd", "Pd", "Si", "Si", "Si", "Si", "Si", "Si", "Pd", "Pd", "Pd", "Pd", "Pd", "Pd", "Pd", "Pd", "Pd", "Pd", "Pd", "Pd", "Si", "Si", "Si", "Si", "Si", "Si", "Pd", "Pd", "Pd", "Pd", "Pd", "Pd", "Pd", "Pd", "Pd", "Pd", "Pd", "Pd", "Si", "Si", "Si", "Si", "Pb", "Pb", "Pb", "Pb", "Pb", "Pb", "Pb", "Pb", "Pb", "Pb", "Pb", "Pb", "Pb", "Pb", "Pb", "Pb", "Pb", "Pb", "Pb", "Pb", "Pb", "Pb", "Pb", "Pb", "Pb", "Pb", "Pb", "Pb", "Pb", "Pb", "Pb", "Pb", "Pb", "Pb", "Pb", "Pb", "Pb", "Pb", "Pb", "Pb"], "positions_angstrom": [[-2.716, 5.429, 5.525], [-10.053, 5.429, 5.525], [-1.208, 7.215, 5.5], [-8.545, 7.215, 5.5], [-5.595, 2.074, 5.972], [-12.932, 2.074, 5.972], [-5.034, 4.941, 5.963], [-12.371, 4.941, 5.963], [-2.824, 3.063, 5.966], [-10.161, 3.063, 5.966], [-2.591, 0.247, 6.527], [-9.928, 0.247, 6.527], [-7.85, 4.726, 6.533], [-15.187, 4.726, 6.533], [-0.731, 2.037, 6.469], [-8.068, 2.037, 6.469], [-6.381, 6.849, 6.421], [-13.719, 6.849, 6.421], [-4.485, 3.353, 7.716], [-11.822, 3.353, 7.716], [-2.925, 5.198, 7.933], [-10.262, 5.198, 7.933], [-7.305, 0.107, 8.315], [-14.642, 0.107, 8.315], [-6.812, 2.895, 8.343], [-14.149, 2.895, 8.343], [-4.584, 0.98, 8.31], [-11.921, 0.98, 8.31], [-2.254, 2.586, 8.727], [-9.591, 2.586, 8.727], [-5.613, 5.437, 8.727], [-12.95, 5.437, 8.727], [-3.669, 7.206, 8.978], [-11.006, 7.206, 8.978], [-0.825, 4.793, 8.978], [-8.162, 4.793, 8.978], [-6.202, 1.362, 10.143], [-13.543, 1.353, 10.11], [-4.586, 3.22, 10.175], [-11.93, 3.21, 10.273], [-2.906, 5.402, 10.801], [-10.253, 5.438, 10.778], [-1.18, 0.933, 10.808], [-8.516, 0.961, 10.838], [-7.523, 6.252, 10.747], [-14.841, 6.232, 10.721], [-7.271, 3.464, 11.085], [-14.679, 3.443, 11.046], [-3.942, 0.481, 10.959], [-11.273, 0.426, 10.916], [-5.352, 5.299, 11.294], [-12.694, 5.24, 11.373], [-2.469, 2.934, 11.233], [-9.734, 3.005, 11.182], [-1.672, 6.59, 12.622], [-9.001, 6.621, 12.727], [-6.105, 1.223, 12.638], [-13.415, 1.247, 12.579], [-4.674, 3.62, 12.947], [-12.018, 3.619, 13.205], [-4.052, 6.375, 13.267], [-11.398, 6.373, 13.215], [-1.926, 4.21, 13.216], [-9.214, 4.236, 13.158], [-6.785, 5.671, 13.401], [-14.182, 5.69, 13.38], [-1.329, 1.436, 13.639], [-8.712, 1.485, 13.697], [-7.007, 3.285, 13.578], [-14.401, 3.281, 13.488], [-3.684, 1.454, 13.148], [-11.017, 1.419, 13.078], [-11.457, 10.505, 15.687], [-10.933, 7.096, 15.944], [-13.26, 4.738, 15.892], [-14.212, 8.465, 15.547], [-16.65, 6.251, 15.595], [-19.392, 4.316, 15.636], [-17.391, 10.096, 16.069], [-19.941, 7.562, 15.775], [-7.968, 5.571, 16.0], [-8.194, 9.027, 16.08], [-9.509, 10.84, 18.708], [-8.893, 7.276, 18.976], [-11.484, 4.972, 18.908], [-12.061, 8.652, 18.794], [-14.646, 6.594, 18.84], [-17.192, 4.492, 18.874], [-15.221, 9.912, 18.814], [-17.885, 7.877, 18.731], [-20.43, 5.741, 18.722], [-20.936, 9.521, 18.966], [-6.174, 3.812, 21.675], [-6.771, 7.431, 21.675], [-9.348, 5.259, 21.675], [-9.945, 8.879, 21.675], [-12.522, 6.707, 21.675], [-15.098, 4.536, 21.675], [-13.119, 10.327, 21.675], [-15.696, 8.155, 21.675], [-18.272, 5.983, 21.675], [-18.869, 9.603, 21.675], [-11.202, 10.568, 24.535], [-10.605, 6.949, 24.535], [-13.181, 4.777, 24.535], [-13.779, 8.396, 24.535], [-16.355, 6.225, 24.535], [-18.932, 4.053, 24.535], [-16.953, 9.844, 24.535], [-19.529, 7.673, 24.535], [-7.431, 5.501, 24.535], [-8.028, 9.12, 24.535]]}, "work_of_adhesion_is_capped": "The calculated work to part is larger than the metal's own work of cohesion, so the work of adhesion is the latter. The work to part is the interface's, and a margin of under about 0.1 J/m² doesn't settle which would break first.", "notes_on_the_results": {"warnings": ["The ceramic's top, from which the height is taken, is at its highest Pd, and 0.26 Å above the bare face's. Of the atoms in its outer 1 Å, 5 of 12 Pd have risen by 0.13 to 0.31 Å, 1 of 6 Si has risen by 0.14 Å, 1 of 12 Pd has sunk by 0.13 Å and 3 of 6 Si have sunk by 0.17 to 0.24 Å. The rest have kept their heights within 0.1 Å."]}, "run_times": ["search of a film's placings with PET-MAD (112 atoms): 88 s on 16 vCPUs (AMD EPYC).", "r²SCAN+rVV10 relaxation of a slab, 5 runs (40 to 112 atoms): 67 to 393 s each on 16 vCPUs (AMD EPYC)."]}